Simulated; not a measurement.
{"formula": "C7H7BrN2S", "space_group": "P-1", "property": "electric field gradients and quadrupole couplings", "method": {"name": "r²SCAN+rVV10", "program": "dft", "known_error": "In our tests on 74 crystals, 83 quadrupole couplings of various elements lay typically 10% from the measured ones, and within 25% four times in five, though small ones can be far off."}, "notes": ["The gradients are for atoms at rest. Vzz is the tensor's principal value of largest size. A coupling is the size of eQVzz/h, for the isotope's tabulated quadrupole moment Q (Stone, IAEA, INDC(NDS)-0833, 2021). A site's number counts its element's sites in the structure's order.", "Our tests had no ²H, and no ¹⁴N in a molecule. Where water or a CH₃, NH₃ or NH₄ group turns, a measured coupling is an average, and can be far smaller.", "The remaining notes are on the crystal's structure and ground state.", "In a crystal of molecules, the gap in r²SCAN+rVV10 was typically 35 to 45% narrower than by G₀W₀ in our tests."], "structure": {"cell": {"a": 5.342, "b": 8.518, "c": 9.373, "alpha": 102.33, "beta": 92, "gamma": 95.26}, "sites": [["C", "2i", 0.071, 0.2738, 0.0113], ["C", "2i", 0.0955, 0.9466, 0.2431], ["C", "2i", 0.1294, 0.1512, 0.7619], ["C", "2i", 0.1578, 0.8187, 0.9918], ["C", "2i", 0.2158, 0.2616, 0.8908], ["C", "2i", 0.2375, 0.9302, 0.1202], ["C", "2i", 0.3719, 0.2614, 0.5829], ["H", "2i", 0.1113, 0.4052, 0.6777], ["H", "2i", 0.1604, 0.0335, 0.3425], ["H", "2i", 0.2676, 0.8049, 0.8957], ["H", "2i", 0.3278, 0.4983, 0.5811], ["H", "2i", 0.3365, 0.0246, 0.5968], ["H", "2i", 0.3945, 0.3342, 0.8957], ["H", "2i", 0.4141, 1.0053, 0.1256], ["N", "2i", 0.266, 0.3985, 0.6185], ["N", "2i", 0.2797, 0.1363, 0.6393], ["S", "2i", 0.3842, 0.7564, 0.5296], ["Br", "2i", 0.2046, 0.415, 0.1883]], "relaxed_in": "r²SCAN+rVV10", "starting_structure": "a measured one from the Crystallography Open Database"}, "values": {"sites": {"C1": {"Vzz_1e21_V_per_m2": -3.47, "asymmetry": 0.64}, "C2": {"Vzz_1e21_V_per_m2": 2.75, "asymmetry": 0.15}, "C3": {"Vzz_1e21_V_per_m2": -2.79, "asymmetry": 0.03}, "C4": {"Vzz_1e21_V_per_m2": 2.34, "asymmetry": 0.25}, "C5": {"Vzz_1e21_V_per_m2": 2.21, "asymmetry": 0.12}, "C6": {"Vzz_1e21_V_per_m2": 2.95, "asymmetry": 0.09}, "C7": {"Vzz_1e21_V_per_m2": 2.8, "asymmetry": 0.47}, "H1": {"Vzz_1e21_V_per_m2": 3.57, "asymmetry": 0.18, "isotope": "2H", "quadrupole_coupling_size_MHz": 0.247, "highest_NQR_line_MHz": 0.196}, "H2": {"Vzz_1e21_V_per_m2": 2.88, "asymmetry": 0.06, "isotope": "2H", "quadrupole_coupling_size_MHz": 0.199, "highest_NQR_line_MHz": 0.152}, "H3": {"Vzz_1e21_V_per_m2": 2.87, "asymmetry": 0.08, "isotope": "2H", "quadrupole_coupling_size_MHz": 0.198, "highest_NQR_line_MHz": 0.153}, "H4": {"Vzz_1e21_V_per_m2": 3.18, "asymmetry": 0.19, "isotope": "2H", "quadrupole_coupling_size_MHz": 0.219, "highest_NQR_line_MHz": 0.175}, "H5": {"Vzz_1e21_V_per_m2": 2.92, "asymmetry": 0.23, "isotope": "2H", "quadrupole_coupling_size_MHz": 0.202, "highest_NQR_line_MHz": 0.163}, "H6": {"Vzz_1e21_V_per_m2": 2.83, "asymmetry": 0.08, "isotope": "2H", "quadrupole_coupling_size_MHz": 0.196, "highest_NQR_line_MHz": 0.151}, "H7": {"Vzz_1e21_V_per_m2": 2.91, "asymmetry": 0.06, "isotope": "2H", "quadrupole_coupling_size_MHz": 0.201, "highest_NQR_line_MHz": 0.154}, "N1": {"Vzz_1e21_V_per_m2": -7.21, "asymmetry": 0.35, "isotope": "14N", "quadrupole_coupling_size_MHz": 3.56, "highest_NQR_line_MHz": 2.98}, "N2": {"Vzz_1e21_V_per_m2": -8.65, "asymmetry": 0.39, "isotope": "14N", "quadrupole_coupling_size_MHz": 4.27, "highest_NQR_line_MHz": 3.62}, "S": {"Vzz_1e21_V_per_m2": 21.4, "asymmetry": 0.42, "isotope": "33S", "quadrupole_coupling_size_MHz": 35.9, "highest_NQR_line_MHz": 18.5}, "Br": {"Vzz_1e21_V_per_m2": 73.2, "asymmetry": 0.08, "Vzz_axis": "towards a neighbouring C", "isotope": "79Br", "quadrupole_coupling_size_MHz": 547, "highest_NQR_line_MHz": 274}}}, "ground_state": {"method": "r²SCAN+rVV10", "program": "dft", "energy_above_hull_meV_per_atom": 240, "magnetic_order": "none"}, "notes_on_the_results": {"notes": ["By Löwdin's projections, Br's p orbital along the axis of Vzz holds 1.20 electrons, and the two across it 1.94 each on average. These counts move charge from anions to cations, so they compare only between sites with like neighbours, and to about 0.03 electron. In our tests such counts followed large changes of a gradient, but not always those of about 10%."]}, "run_times": {"this_property": ["r²SCAN+rVV10 single point with electric field gradients (36 atoms, 96 k-points): 13 s on 16 vCPUs (AMD EPYC).", "r²SCAN+rVV10 single point (36 atoms, 96 k-points): 17 s on 16 vCPUs (AMD EPYC).", "Together these used 8.0 vCPU-minutes."]}}